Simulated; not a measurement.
{"formula": "CaAl2As2", "space_group": "R-3m", "property": "band gap under pressure", "method": {"name": "r²SCAN, from cells of slightly less and more volume with the shape and atoms relaxed, at 0 K", "program": "dft", "known_error": "In our tests of r²SCAN on nine mostly stiff crystals without moments, the gap's dE/d ln V was on average 1.0 eV from the measured one and its dE/dP 7 meV per GPa, though a soft crystal's error per GPa can be many times that."}, "caution": "The crystal's structure or ground state is in some doubt; see the notes after the results.", "values": {"gap_slope_with_pressure_meV_per_GPa": -36.2, "gap_slope_with_log_volume_eV": 2.31, "least_direct_gap_slope_with_log_volume_eV": -6.12, "hydrostatic_bulk_modulus_GPa": 63.9}, "structure": {"cell": {"a": 3.976, "c": 25.49}, "sites": [["Ca", "3a", 0, 0, 0], ["Al", "6c", 0, 0, 0.4497], ["As", "6c", 0, 0, 0.2577]], "relaxed_in": "r²SCAN", "starting_structure": "a calculated one, made by putting other elements into a structure from the Materials Project or the Crystallography Open Database and relaxing it with the learned potential PET-OMat"}, "ground_state": {"method": "r²SCAN", "program": "dft", "energy_above_hull_meV_per_atom": 34, "band_gap_eV": 0.49, "magnetic_order": "none"}, "notes_on_the_results": {"notes": ["With 2% less and more volume (steps of 0.02 in ln V), and the shape and atoms relaxed, the pressure changes by +1.33 and −1.23 GPa, which is a bulk modulus of 63.9 GPa. Each 1% of volume changes a by 0.32% and c by 0.36%.", "The r²SCAN gap changes by −46 meV when squeezed and by +46 meV when stretched, so dE/d ln V is 2.31 eV and dE/dP is −36.2 meV per GPa.", "The least direct gap changes by +124 meV when squeezed and by −121 meV when stretched, so its dE/d ln V is −6.12 eV and its dE/dP is 95.8 meV per GPa.", "The remaining notes are on the crystal's structure and ground state.", "In r²SCAN, a gap as narrow as this crystal's is often half the real one, or less."]}, "run_times": {"this_property": ["r²SCAN relaxation in a fixed cell, 5 runs (5 atoms, 392 k-points): from 9 s (1 step) to 15 s (4 steps) on 4 vCPUs (AMD EPYC), summing to 61 s.", "r²SCAN single point with band energies, 3 runs (5 atoms, 242 k-points): from 6 s (bands at 28 k-points) to 8 s (bands at 39 k-points) on 4 vCPUs (AMD EPYC), summing to 22 s.", "Together these used 5.5 vCPU-minutes."]}}